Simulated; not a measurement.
{"formula": "ZnInGaO4", "space_group": "R3m", "property": "point defect", "of": {"defect": "Cd on In's site"}, "method": {"name": "r²SCAN supercell at one k-point, searched from several starting structures in PBEsol, corrected for its size, and set against HSE06's band edges, with the energies of the states that are stable or nearly so from a larger supercell of 175 atoms", "program": "VASP 6.6.1, with our DFT code for the band edges and the permittivity, and pydefect 0.10.1 for the correction", "known_error": "Twenty-four acceptors' levels were 0.26 eV from measured ones on average, and mostly too deep; formation energies were 0.5 eV off for Schottky and Frenkel pairs, nearly all in halides, and a like calculation of neutral oxygen vacancies was 0.8 eV off; those tests had no larger supercell, with which 21 acceptors' error fell from 0.22 to 0.16 eV."}, "notes": ["Charges from +1 to −1 were calculated, in a supercell of 63 atoms whose images lie 9.9 Å apart. There, at one mean-value k-point, away from Γ, VASP relaxed 18 defect structures with PBEsol, and then, with r²SCAN, the best at each charge that the defect held. A relaxation stops, often at its first step in the second functional, once it is predicted to gain under 4 meV more in the first or 8 meV in the second, and that gain is counted. One that runs out of steps may have up to 50 meV left. The size correction (after Kumagai and Oba) uses a static permittivity of 9.4 to 13.0 by axis.", "The remaining notes are on the crystal's structure and ground state.", "The gap of an oxide of Zn, Cd, In or tetravalent Sn in r²SCAN is often half the real one."], "caution": "Some of these results are doubtful; see the notes after them.", "structure": {"cell": {"a": 3.311, "c": 25.764}, "sites": [["Zn", "3a", 0, 0, 0], ["In", "3a", 0, 0, 0.2157], ["Ga", "3a", 0, 0, 0.4316], ["O", "3a", 0, 0, 0.0977], ["O", "3a", 0, 0, 0.3553], ["O", "3a", 0, 0, 0.5074], ["O", "3a", 0, 0, 0.9235]], "relaxed_in": "r²SCAN", "starting_structure": "a calculated one from the Materials Project"}, "values": {"host_band_gap_eV": 3.01, "stable_charges": [0, -1], "further_charges_may_be_stable": true, "transition_levels": [{"charges": "0/-1", "above_valence_band_eV": null, "below_conduction_band_eV": null}], "formation_energy_with_fermi_level_at_valence_band_top_eV": {"+1": 2.68, "0": null, "-1": 2.83}, "formation_energy_with_fermi_level_in_mid_gap_eV": 1.33, "growth_for_these_energies": {"favours_the_defect": "most", "chemical_potentials_from_elements_at_0_K_eV": {"Cd": -1.53, "In": -2.98}, "in_equilibrium_with": ["the phases into which the crystal would decompose, in its place", "O₂ gas at 1000 K and 1 bar", "solid In₂O₃ from the Materials Project", "solid CdIn₂O₄ from the Materials Project"]}}, "ground_state": {"method": "r²SCAN", "program": "our DFT code", "energy_above_hull_meV_per_atom": 22, "magnetic_order": "none"}, "notes_on_the_results": {"notes": ["Aligned by the mean electrostatic potential, HSE06's valence-band top lies 0.96 eV below r²SCAN's, and its conduction-band bottom 0.29 eV above r²SCAN's, whose gap is 1.76 eV with the supercell's settings. Unless it is said below, a deep level stays put while those edges move, so its depth changes by that edge's shift.", "With r²SCAN, VASP also relaxed the states that are stable or nearly so in a larger supercell, of 175 atoms whose images lie 12.8 Å apart, and corrected them likewise. That changed their energies by −0.10 eV at +1 and 0.00 eV at −1. The results include those changes, while the structures and any other state's energy are the first cell's. Counting from the valence-band top, the first cell alone gave (0/−1) not settled.", "The level (0/−1) isn't settled: at a charge of 0, the search for a trapped hole found only one that has at most a quarter of its orbital on any one atom, and whose depth this method can't give. Such a carrier can still be a small polaron that one atom shares with its neighbours. By r²SCAN or r²SCAN+rVV10, with the self-interaction taken out, most that we examined had over two thirds of their orbital on seven atoms. Whatever that state's energy, the charges +1 and −1 cross 0.07 eV above the valence-band top and 2.93 eV below the conduction-band bottom, so the acceptor level is at least that deep. It isn't known whether the defect can turn positive.", "At a charge of −1, it has 6 O at 2.31 Å, where In had 6 O at 2.19 Å.", "At a charge of +1 it or the atoms near it can rearrange, but the best such structure that was found misses being stable by 0.08 eV where it comes nearest: it has 7 O at 2.19 to 2.60 Å, where In had 6 O at 2.19 Å, and lies 0.4 Å off the site, and 2 O atoms have moved 1.0 Å off their sites, and two O have formed a bond of 1.54 Å.", "These energies put the crystal 22 meV per atom above its competing phases of other formulas, which is within the functional's error, so it is taken as level with them, which narrows the chemical potentials' range or fixes them.", "These further numbers aren't settled. A state at a charge of 0 isn't counted, since a carrier might trap itself more deeply. If it is counted, then by r²SCAN's own states, at +1, 0 and −1, (+1/0) lies 0.04 eV above the valence-band top, and (0/−1) lies 0.10 eV above the valence-band top. A carrier in a wide orbital is counted from its band edge there, and moves with it from r²SCAN to HSE06. The energy of a hole in a wide orbital depends on the cell. At its one k-point, the perfect crystal's highest filled level lies 0.14 eV below the valence-band top. At a charge of 0 the search for a trapped hole found one that is bound by 0.77 eV, but only 19% of it lies on its leading atom. The distortion that traps the hole costs 0.60 eV, so that its light would peak at 1.64 eV.", "These numbers aren't settled, and are only for information. With the Fermi level at the valence-band top, the formation energy came out at 2.60 eV or less at a charge of 0. A bound isn't a run's energy, but that of the next charge with a weakly bound carrier added.", "O₂ is taken as no richer than at 1000 K and 1 bar, and all else is at 0 K. With the Fermi level less than 0.18 eV below the conduction-band bottom its energy is below zero, so it would form until it had pushed the Fermi level back.", "Only the nearest neighbours are listed, so longer bonds may be left out. HSE06 often makes so wide a gap too narrow, by a few tenths of an eV or, in the widest, by over 2 eV, so levels may lie further from one edge or both than is given, and one just inside the true gap may be missed. The edges' error also passes into the formation energies of charged states, and of those with a shallow or localised carrier.", "The functionals r²SCAN and HSE06 agree that this defect can turn negative (an acceptor level), and that it is stable at a charge of 0 and −1. A level counts here however deep it is, and needn't dope the crystal. Further charges may be stable in r²SCAN. No level has a value in two of them. These results aren't independent: the hybrid starts from r²SCAN's structures and spins and tries no other charge, and r²SCAN takes HSE06's band edges. The defect wasn't calculated in DD-RSH-CAM.", "Across a series of dopants on In's site in this crystal, r²SCAN, HSE06 and DD-RSH-CAM only partly agree on the trend of the levels that all three give as values. Among 10 dopants, 23 pairs of those levels have the same charges and lie at least 5% of the gap apart in some functional, and all three put 18 of these pairs in the same order. That leaves out any level that one of them doesn't settle, on which they may agree less. On whether a dopant can turn positive, negative, both or neither anywhere in the gap, they agree for 10 of the 11 whose stable charges all three give."]}, "run_times": {"this_property": ["Our DFT code, r²SCAN single point (7 atoms, 121 k-points): 4 s on 4 vCPUs (AMD EPYC).", "Our DFT code, HSE06 single point with band energies (7 atoms, 121 k-points, bands at 3 k-points): 31 s on 16 vCPUs (AMD EPYC).", "Our DFT code, r²SCAN single point with band energies (7 atoms, 432 k-points, bands at 4 k-points): 5 s on 4 vCPUs (AMD EPYC).", "Our DFT code, r²SCAN DFPT Γ-point phonons, permittivity and Born charges with their ground state (7 atoms, 256 k-points, further k-points of its own for the field's response): 15 s on 16 vCPUs (AMD EPYC).", "pydefect, finite-size charge corrections, 23 runs: 2 to 4 s each on 4 vCPUs, summing to 65 s.", "Its runs, timed or not, include those on the perfect crystal, and any on an element, but not those behind its hull of competing phases."]}}